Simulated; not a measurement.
{"material": "amorphous B₀.₇Sr₀.₃O₁.₃₅ on 4H-SiC", "family": "amorphous insulators on GaN and silicon carbide", "design": {"channel": "4H-SiC", "host": "B", "guest": "Sr", "share": 0.3, "nitrogen": 0}, "what": "one periodic stack of amorphous B₀.₇Sr₀.₃O₁.₃₅ and 4H-SiC(0001), with two interfaces", "formula": "Sr15B34C120H24O78Si120", "method": "Quenched from the melt with the learned potential PET-MAD, and partly relaxed in r²SCAN with the channel's inner planes held. The barriers use this stack's line-up, HSE06 edges for the channel, and dielectric-dependent PBE0 edges for the vibrating glass. The channel is two mirrored halves, whose backs are capped with hydrogen and face each other across a gap.", "check_against_measurements": {"summary": "Barriers for holes were compared with 18 photoemission values from three groups, mostly of simple oxides on GaN. A change of insulator within one group's values was 0.63 eV off, against 1.03 eV for predicting no change, but among the metal oxides alone it was hardly better than predicting no change. Barriers for electrons failed the same check (1.6 eV off, no better than no change), and oxynitrides, the interface's own dipole and the other properties are unchecked.", "properties": {"barrier for holes": {"bar": "missed, with an error in a change of 0.63 eV, where 0.5 was allowed and predicting no change gives 1.03", "least_change_taken_as_resolved": "0.65 eV"}}, "failed": {"barrier for electrons": "an error in a change of 1.63 eV, against a bar of 0.50 and 1.60 for predicting no change"}}, "known_limit": "Against 12 measured cases on GaN and SiC, ten of this method's conduction edges were within about 0.8 eV, as often high as low. MgO's was about 3 eV too low, and that of an oxide of Al and Ti 1.5 eV too high. So a change in the barrier for electrons between insulators was no better than predicting none.", "caveats": ["By our own rule, a cell is partly crystallised if its cations' strongest Bragg peak is over half a perfect crystal's. Glassy ones have 0.15 to 0.4 of it, and some lie between.", "The hybrid's gaps of these glasses can miss those of real films by about 2 eV either way. Silica's is 9.9 eV against a measured 8.9 (Afanas'ev and Stesmans, 2000), and MgO's barriers on GaN are 2.3 eV for holes and 0.1 for electrons, against a measured 1.2 and 2.8 (Supardan and colleagues, 2019)."], "quench_ps": 13.8, "partly_crystallised": false, "strongest_bragg_peak_of_the_cations": 0.169, "barriers_ev": {"electrons": 1.041, "holes": 3.75}, "r2scan_gap_at_one_k_point_ev": 1.252, "largest_force_left_ev_angstrom": 0.121, "structure_from_learned_potential": {"lattice_angstrom": [[9.228, 5.328, 0.0], [-9.228, 5.328, 0.0], [0.0, 0.0, 50.157]], "sites_fractional": [["Si", 0.9969, 0.4942, 0.5456], ["Si", 0.1654, 0.8326, 0.5445], ["Si", 0.9922, 0.9985, 0.5456], ["Si", 0.1579, 0.3319, 0.5477], ["Si", 0.3289, 0.6726, 0.5474], ["Si", 0.3301, 0.1679, 0.5477], ["Si", 0.5068, 0.5046, 0.5479], ["Si", 0.6695, 0.839, 0.5452], ["Si", 0.5015, 0.0071, 0.5455], ["Si", 0.6617, 0.3287, 0.5459], ["Si", 0.8282, 0.6648, 0.5458], ["Si", 0.8361, 0.1729, 0.5449], ["C", 0.163, 0.6644, 0.5331], ["C", 0.3323, 0.0016, 0.5336], ["C", 0.162, 0.1666, 0.5348], ["C", 0.3331, 0.5023, 0.5374], ["C", 0.4989, 0.8358, 0.5349], ["C", 0.4982, 0.3351, 0.5342], ["C", 0.6659, 0.6704, 0.5331], ["C", 0.8317, 0.0034, 0.5325], ["C", 0.6672, 0.168, 0.5326], ["C", 0.8302, 0.498, 0.5344], ["C", 0.9972, 0.8328, 0.5342], ["C", 0.0007, 0.3345, 0.5317], ["Si", 0.1661, 0.6657, 0.4959], ["Si", 0.3334, 0.0008, 0.4962], ["Si", 0.1657, 0.1669, 0.4967], ["Si", 0.3331, 0.5002, 0.4974], ["Si", 0.4995, 0.8336, 0.4964], ["Si", 0.4996, 0.3338, 0.4966], ["Si", 0.6663, 0.667, 0.496], ["Si", 0.8333, 0.0009, 0.4955], ["Si", 0.6668, 0.1671, 0.4956], ["Si", 0.8325, 0.4992, 0.4964], ["Si", 0.9994, 0.8333, 0.4962], ["Si", 0.0004, 0.3334, 0.4954], ["C", 0.1667, 0.5, 0.4837], ["C", 0.3333, 0.8333, 0.4837], ["C", 0.1667, 1.0, 0.4837], ["C", 0.3333, 0.3333, 0.4837], ["C", 0.5, 0.6667, 0.4837], ["C", 0.5, 0.1667, 0.4837], ["C", 0.6667, 0.5, 0.4837], ["C", 0.8333, 0.8333, 0.4837], ["C", 0.6667, 1.0, 0.4837], ["C", 0.8333, 0.3333, 0.4837], ["C", 0.0, 0.6667, 0.4837], ["C", 0.0, 0.1667, 0.4837], ["Si", 0.1667, 0.5, 0.446], ["Si", 0.3333, 0.8333, 0.446], ["Si", 0.1667, 1.0, 0.446], ["Si", 0.3333, 0.3333, 0.446], ["Si", 0.5, 0.6667, 0.446], ["Si", 0.5, 0.1667, 0.446], ["Si", 0.6667, 0.5, 0.446], ["Si", 0.8333, 0.8333, 0.446], ["Si", 0.6667, 1.0, 0.446], ["Si", 0.8333, 0.3333, 0.446], ["Si", 0.0, 0.6667, 0.446], ["Si", 0.0, 0.1667, 0.446], ["C", 0.1667, 0.6667, 0.4334], ["C", 0.3333, 0.0, 0.4334], ["C", 0.1667, 0.1667, 0.4334], ["C", 0.3333, 0.5, 0.4334], ["C", 0.5, 0.8333, 0.4334], ["C", 0.5, 0.3333, 0.4334], ["C", 0.6667, 0.6667, 0.4334], ["C", 0.8333, 0.0, 0.4334], ["C", 0.6667, 0.1667, 0.4334], ["C", 0.8333, 0.5, 0.4334], ["C", 0.0, 0.8333, 0.4334], ["C", 0.0, 0.3333, 0.4334], ["Si", 0.1667, 0.6667, 0.3958], ["Si", 0.3333, 0.0, 0.3958], ["Si", 0.1667, 0.1667, 0.3958], ["Si", 0.3333, 0.5, 0.3958], ["Si", 0.5, 0.8333, 0.3958], ["Si", 0.5, 0.3333, 0.3958], ["Si", 0.6667, 0.6667, 0.3958], ["Si", 0.8333, 0.0, 0.3958], ["Si", 0.6667, 0.1667, 0.3958], ["Si", 0.8333, 0.5, 0.3958], ["Si", 0.0, 0.8333, 0.3958], ["Si", 0.0, 0.3333, 0.3958], ["C", 1.0, 0.5, 0.3833], ["C", 0.1667, 0.8333, 0.3833], ["C", 0.0, 0.0, 0.3833], ["C", 0.1667, 0.3333, 0.3833], ["C", 0.3333, 0.6667, 0.3833], ["C", 0.3333, 0.1667, 0.3833], ["C", 0.5, 0.5, 0.3833], ["C", 0.6667, 0.8333, 0.3833], ["C", 0.5, 1.0, 0.3833], ["C", 0.6667, 0.3333, 0.3833], ["C", 0.8333, 0.6667, 0.3833], ["C", 0.8333, 0.1667, 0.3833], ["Si", 1.0, 0.5, 0.3456], ["Si", 0.1667, 0.8333, 0.3456], ["Si", 0.0, 0.0, 0.3456], ["Si", 0.1667, 0.3333, 0.3456], ["Si", 0.3333, 0.6667, 0.3456], ["Si", 0.3333, 0.1667, 0.3456], ["Si", 0.5, 0.5, 0.3456], ["Si", 0.6667, 0.8333, 0.3456], ["Si", 0.5, 1.0, 0.3456], ["Si", 0.6667, 0.3333, 0.3456], ["Si", 0.8333, 0.6667, 0.3456], ["Si", 0.8333, 0.1667, 0.3456], ["C", 0.1667, 0.6667, 0.333], ["C", 0.3333, 0.0, 0.333], ["C", 0.1667, 0.1667, 0.333], ["C", 0.3333, 0.5, 0.333], ["C", 0.5, 0.8333, 0.333], ["C", 0.5, 0.3333, 0.333], ["C", 0.6667, 0.6667, 0.333], ["C", 0.8333, 0.0, 0.333], ["C", 0.6667, 0.1667, 0.333], ["C", 0.8333, 0.5, 0.333], ["C", 0.0, 0.8333, 0.333], ["C", 0.0, 0.3333, 0.333], ["H", 0.1667, 0.6667, 0.3117], ["H", 0.3333, 0.0, 0.3117], ["H", 0.1667, 0.1667, 0.3117], ["H", 0.3333, 0.5, 0.3117], ["H", 0.5, 0.8333, 0.3117], ["H", 0.5, 0.3333, 0.3117], ["H", 0.6667, 0.6667, 0.3117], ["H", 0.8333, 0.0, 0.3117], ["H", 0.6667, 0.1667, 0.3117], ["H", 0.8333, 0.5, 0.3117], ["H", 0.0, 0.8333, 0.3117], ["H", 0.0, 0.3333, 0.3117], ["Si", 0.997, 0.5042, 0.9995], ["Si", 0.1724, 0.8355, 0.998], ["Si", 0.9915, 0.9985, 0.9982], ["Si", 0.1675, 0.3336, 0.9997], ["Si", 0.3348, 0.6654, 0.9977], ["Si", 0.33, 0.1714, 0.9994], ["Si", 0.4936, 0.4948, 0.9992], ["Si", 0.6678, 0.8366, 0.0002], ["Si", 0.4947, 0.9988, 0.9989], ["Si", 0.6742, 0.3371, 0.0014], ["Si", 0.8311, 0.659, 0.9978], ["Si", 0.8292, 0.1588, 0.0002], ["C", 0.1679, 0.6674, 0.0114], ["C", 0.3321, 0.0041, 0.0119], ["C", 0.1615, 0.1643, 0.0121], ["C", 0.3319, 0.4991, 0.0127], ["C", 0.4989, 0.8344, 0.0119], ["C", 0.5012, 0.3333, 0.0123], ["C", 0.6643, 0.6642, 0.0104], ["C", 0.8317, 0.998, 0.0142], ["C", 0.6641, 0.1636, 0.0119], ["C", 0.835, 0.5023, 0.0143], ["C", 0.9996, 0.832, 0.0094], ["C", 0.9979, 0.3332, 0.0106], ["Si", 0.167, 0.6669, 0.0494], ["Si", 0.333, 0.0009, 0.0497], ["Si", 0.1654, 0.1658, 0.0498], ["Si", 0.3332, 0.5002, 0.05], ["Si", 0.4996, 0.8336, 0.0496], ["Si", 0.5001, 0.3334, 0.05], ["Si", 0.6662, 0.6658, 0.0493], ["Si", 0.8332, 0.9997, 0.0507], ["Si", 0.6658, 0.1653, 0.0499], ["Si", 0.834, 0.5011, 0.0508], ["Si", 0.0, 0.8329, 0.0488], ["Si", 0.9999, 0.3335, 0.0495], ["C", 0.1667, 0.5, 0.0626], ["C", 0.3333, 0.8333, 0.0626], ["C", 0.1667, 1.0, 0.0626], ["C", 0.3333, 0.3333, 0.0626], ["C", 0.5, 0.6667, 0.0626], ["C", 0.5, 0.1667, 0.0626], ["C", 0.6667, 0.5, 0.0626], ["C", 0.8333, 0.8333, 0.0626], ["C", 0.6667, 1.0, 0.0626], ["C", 0.8333, 0.3333, 0.0626], ["C", 0.0, 0.6667, 0.0626], ["C", 0.0, 0.1667, 0.0626], ["Si", 0.1667, 0.5, 0.1004], ["Si", 0.3333, 0.8333, 0.1004], ["Si", 0.1667, 1.0, 0.1004], ["Si", 0.3333, 0.3333, 0.1004], ["Si", 0.5, 0.6667, 0.1004], ["Si", 0.5, 0.1667, 0.1004], ["Si", 0.6667, 0.5, 0.1004], ["Si", 0.8333, 0.8333, 0.1004], ["Si", 0.6667, 1.0, 0.1004], ["Si", 0.8333, 0.3333, 0.1004], ["Si", 0.0, 0.6667, 0.1004], ["Si", 0.0, 0.1667, 0.1004], ["C", 0.1667, 0.6667, 0.113], ["C", 0.3333, 0.0, 0.113], ["C", 0.1667, 0.1667, 0.113], ["C", 0.3333, 0.5, 0.113], ["C", 0.5, 0.8333, 0.113], ["C", 0.5, 0.3333, 0.113], ["C", 0.6667, 0.6667, 0.113], ["C", 0.8333, 0.0, 0.113], ["C", 0.6667, 0.1667, 0.113], ["C", 0.8333, 0.5, 0.113], ["C", 0.0, 0.8333, 0.113], ["C", 0.0, 0.3333, 0.113], ["Si", 0.1667, 0.6667, 0.1506], ["Si", 0.3333, 0.0, 0.1506], ["Si", 0.1667, 0.1667, 0.1506], ["Si", 0.3333, 0.5, 0.1506], ["Si", 0.5, 0.8333, 0.1506], ["Si", 0.5, 0.3333, 0.1506], ["Si", 0.6667, 0.6667, 0.1506], ["Si", 0.8333, 0.0, 0.1506], ["Si", 0.6667, 0.1667, 0.1506], ["Si", 0.8333, 0.5, 0.1506], ["Si", 0.0, 0.8333, 0.1506], ["Si", 0.0, 0.3333, 0.1506], ["C", 1.0, 0.5, 0.163], ["C", 0.1667, 0.8333, 0.163], ["C", 0.0, 0.0, 0.163], ["C", 0.1667, 0.3333, 0.163], ["C", 0.3333, 0.6667, 0.163], ["C", 0.3333, 0.1667, 0.163], ["C", 0.5, 0.5, 0.163], ["C", 0.6667, 0.8333, 0.163], ["C", 0.5, 1.0, 0.163], ["C", 0.6667, 0.3333, 0.163], ["C", 0.8333, 0.6667, 0.163], ["C", 0.8333, 0.1667, 0.163], ["Si", 1.0, 0.5, 0.2008], ["Si", 0.1667, 0.8333, 0.2008], ["Si", 0.0, 0.0, 0.2008], ["Si", 0.1667, 0.3333, 0.2008], ["Si", 0.3333, 0.6667, 0.2008], ["Si", 0.3333, 0.1667, 0.2008], ["Si", 0.5, 0.5, 0.2008], ["Si", 0.6667, 0.8333, 0.2008], ["Si", 0.5, 1.0, 0.2008], ["Si", 0.6667, 0.3333, 0.2008], ["Si", 0.8333, 0.6667, 0.2008], ["Si", 0.8333, 0.1667, 0.2008], ["C", 0.1667, 0.6667, 0.2134], ["C", 0.3333, 0.0, 0.2134], ["C", 0.1667, 0.1667, 0.2134], ["C", 0.3333, 0.5, 0.2134], ["C", 0.5, 0.8333, 0.2134], ["C", 0.5, 0.3333, 0.2134], ["C", 0.6667, 0.6667, 0.2134], ["C", 0.8333, 0.0, 0.2134], ["C", 0.6667, 0.1667, 0.2134], ["C", 0.8333, 0.5, 0.2134], ["C", 0.0, 0.8333, 0.2134], ["C", 0.0, 0.3333, 0.2134], ["H", 0.1667, 0.6667, 0.2347], ["H", 0.3333, 0.0, 0.2347], ["H", 0.1667, 0.1667, 0.2347], ["H", 0.3333, 0.5, 0.2347], ["H", 0.5, 0.8333, 0.2347], ["H", 0.5, 0.3333, 0.2347], ["H", 0.6667, 0.6667, 0.2347], ["H", 0.8333, 0.0, 0.2347], ["H", 0.6667, 0.1667, 0.2347], ["H", 0.8333, 0.5, 0.2347], ["H", 0.0, 0.8333, 0.2347], ["H", 0.0, 0.3333, 0.2347], ["O", 0.4528, 0.365, 0.7483], ["O", 0.0622, 0.7266, 0.6878], ["O", 0.7995, 0.0186, 0.7301], ["O", 0.3953, 0.7762, 0.6604], ["O", 0.4649, 0.7697, 0.7056], ["B", 0.679, 0.587, 0.5939], ["O", 0.9638, 0.8645, 0.7466], ["O", 0.8212, 0.9409, 0.6184], ["O", 0.3679, 0.8353, 0.7612], ["O", 0.3353, 0.354, 0.8821], ["O", 0.2076, 0.8469, 0.9658], ["B", 0.7667, 0.1198, 0.6757], ["O", 0.9952, 0.4646, 0.5776], ["O", 0.7908, 0.0035, 0.6814], ["B", 0.3847, 0.4347, 0.741], ["O", 0.6007, 0.2582, 0.7441], ["Sr", 0.8552, 0.795, 0.6509], ["B", 0.8334, 0.987, 0.7069], ["B", 0.463, 0.154, 0.8831], ["O", 0.5795, 0.5424, 0.8942], ["B", 0.5707, 0.1678, 0.5922], ["O", 0.9651, 0.3323, 0.6167], ["O", 0.7656, 0.3324, 0.8035], ["O", 0.0184, 0.3711, 0.7285], ["O", 0.9623, 0.7474, 0.8594], ["O", 0.3272, 0.2034, 0.9668], ["O", 0.5273, 0.3047, 0.8852], ["O", 0.167, 0.8162, 0.577], ["B", 0.4821, 0.4099, 0.8878], ["Sr", 0.8112, 0.4014, 0.7143], ["O", 0.5473, 0.3234, 0.7877], ["O", 0.1279, 0.334, 0.9033], ["Sr", 0.3368, 0.2585, 0.8316], ["B", 0.7198, 0.0301, 0.913], ["O", 0.4605, 0.5793, 0.732], ["Sr", 0.7839, 0.5032, 0.8763], ["B", 0.3934, 0.6336, 0.7167], ["O", 0.0306, 0.0099, 0.8542], ["O", 0.4415, 0.4772, 0.6666], ["B", 0.0184, 0.9144, 0.7205], ["O", 0.9807, 0.4817, 0.6729], ["O", 0.5449, 0.5243, 0.5801], ["O", 0.3764, 0.8665, 0.8792], ["B", 0.8372, 0.5005, 0.9554], ["Sr", 0.2248, 0.4991, 0.6567], ["O", 0.8217, 0.6212, 0.9658], ["O", 0.221, 0.7582, 0.6183], ["O", 0.1506, 0.9324, 0.7144], ["O", 0.0049, 0.6591, 0.6426], ["Sr", 0.1754, 0.6176, 0.841], ["B", 0.1181, 0.7874, 0.6303], ["B", 0.8984, 0.7238, 0.7497], ["B", 0.0989, 0.3029, 0.8145], ["B", 0.9516, 0.2412, 0.6381], ["O", 0.8216, 0.1282, 0.9679], ["B", 0.3906, 0.8033, 0.6858], ["O", 0.9737, 0.5079, 0.9671], ["O", 0.71, 0.355, 0.9697], ["O", 0.646, 0.3006, 0.5785], ["B", 0.2543, 0.3399, 0.9057], ["O", 0.8125, 0.1775, 0.6498], ["O", 0.318, 0.705, 0.5801], ["B", 0.8767, 0.3463, 0.82], ["O", 0.348, 0.6689, 0.9661], ["O", 0.8091, 0.9953, 0.9285], ["O", 0.6154, 0.3889, 0.8323], ["B", 0.9987, 0.8792, 0.8574], ["O", 0.9571, 0.2864, 0.8077], ["O", 0.5161, 0.0331, 0.5782], ["O", 0.17, 0.3747, 0.8366], ["O", 0.9584, 0.9818, 0.5783], ["B", 0.4422, 0.9328, 0.9053], ["B", 0.6472, 0.3524, 0.8093], ["B", 0.9843, 0.329, 0.5882], ["O", 0.6919, 0.8609, 0.9678], ["O", 0.1107, 0.906, 0.6313], ["B", 0.541, 0.3146, 0.7603], ["O", 0.4844, 0.0894, 0.9041], ["Sr", 0.1578, 0.1334, 0.6122], ["O", 0.8369, 0.5911, 0.7485], ["O", 0.6965, 0.1636, 0.6913], ["O", 0.248, 0.5479, 0.7094], ["B", 0.1589, 0.4265, 0.726], ["O", 0.4618, 0.4654, 0.9664], ["O", 0.5742, 0.923, 0.9105], ["O", 0.9565, 0.9996, 0.9663], ["O", 0.1444, 0.2336, 0.7979], ["O", 0.4712, 0.9918, 0.9658], ["O", 0.2332, 0.3642, 0.7387], ["Sr", 0.9675, 0.2006, 0.8679], ["Sr", 0.7721, 0.3996, 0.6317], ["Sr", 0.5524, 0.0173, 0.7328], ["O", 0.3375, 0.8644, 0.9264], ["B", 0.2342, 0.7578, 0.5913], ["O", 0.3903, 0.0845, 0.8607], ["B", 0.3175, 0.3341, 0.9576], ["O", 0.7833, 0.1572, 0.8997], ["O", 0.3264, 0.1673, 0.5792], ["B", 0.2903, 0.7377, 0.7779], ["Sr", 0.9605, 0.3238, 0.9364], ["O", 0.9134, 0.4068, 0.8443], ["O", 0.287, 0.8676, 0.8355], ["Sr", 0.5438, 0.2839, 0.9362], ["O", 0.3207, 0.8757, 0.6966], ["B", 0.8254, 0.9284, 0.5922], ["B", 0.1803, 0.8428, 0.6992], ["Sr", 0.5707, 0.935, 0.6229], ["B", 0.3477, 0.9313, 0.858], ["O", 0.693, 0.8604, 0.5781], ["B", 0.0194, 0.6174, 0.6684], ["O", 0.9357, 0.9354, 0.7028], ["O", 0.1198, 0.323, 0.5801], ["Sr", 0.9798, 0.1928, 0.7632], ["O", 0.695, 0.5862, 0.62], ["O", 0.3286, 0.339, 0.9284], ["O", 0.2084, 0.6304, 0.7921], ["O", 0.1894, 0.3349, 0.9669], ["O", 0.0679, 0.2387, 0.6469], ["O", 0.5713, 0.1619, 0.6185], ["B", 0.8226, 0.9938, 0.9571], ["O", 0.807, 0.6534, 0.5782], ["B", 0.5623, 0.4885, 0.6714], ["B", 0.3387, 0.8927, 0.9527], ["Sr", 0.5248, 0.6905, 0.9342], ["O", 0.8201, 0.468, 0.9281], ["O", 0.8566, 0.1967, 0.5771], ["O", 0.6877, 0.5047, 0.6753]]}, "structure_after_r2scan": {"lattice_angstrom": [[9.228, 5.328, 0.0], [-9.228, 5.328, 0.0], [0.0, 0.0, 50.157]], "sites_fractional": [["Si", 0.9967, 0.4923, 0.5464], ["Si", 0.1662, 0.8312, 0.5452], ["Si", 0.9937, 0.9971, 0.5454], ["Si", 0.159, 0.3308, 0.5477], ["Si", 0.3301, 0.6719, 0.5477], ["Si", 0.332, 0.1674, 0.5479], ["Si", 0.5061, 0.5041, 0.5479], ["Si", 0.6706, 0.838, 0.5455], ["Si", 0.5021, 0.0064, 0.5458], ["Si", 0.6624, 0.3285, 0.5458], ["Si", 0.8282, 0.6628, 0.5461], ["Si", 0.8361, 0.1705, 0.5449], ["C", 0.163, 0.6629, 0.5337], ["C", 0.3325, 0.0002, 0.534], ["C", 0.1635, 0.1658, 0.535], ["C", 0.3333, 0.5017, 0.5376], ["C", 0.5002, 0.8354, 0.5353], ["C", 0.499, 0.335, 0.5343], ["C", 0.6665, 0.6695, 0.5334], ["C", 0.8325, 0.0021, 0.5326], ["C", 0.6677, 0.1672, 0.5328], ["C", 0.8314, 0.4974, 0.5347], ["C", 0.9979, 0.8309, 0.5346], ["C", 0.0007, 0.3336, 0.5321], ["Si", 0.1658, 0.6652, 0.4961], ["Si", 0.3334, 0.0004, 0.4963], ["Si", 0.1659, 0.1666, 0.4967], ["Si", 0.3331, 0.5001, 0.4973], ["Si", 0.4999, 0.8336, 0.4965], ["Si", 0.4997, 0.3337, 0.4966], ["Si", 0.6665, 0.6669, 0.496], ["Si", 0.8333, 0.0007, 0.4955], ["Si", 0.6669, 0.1668, 0.4957], ["Si", 0.8329, 0.4992, 0.4964], ["Si", 0.9995, 0.8327, 0.4962], ["Si", 0.0003, 0.3334, 0.4955], ["C", 0.1667, 0.5, 0.4837], ["C", 0.3333, 0.8333, 0.4837], ["C", 0.1667, 1.0, 0.4837], ["C", 0.3333, 0.3333, 0.4837], ["C", 0.5, 0.6667, 0.4837], ["C", 0.5, 0.1667, 0.4837], ["C", 0.6667, 0.5, 0.4837], ["C", 0.8333, 0.8333, 0.4837], ["C", 0.6667, 1.0, 0.4837], ["C", 0.8333, 0.3333, 0.4837], ["C", 0.0, 0.6667, 0.4837], ["C", 0.0, 0.1667, 0.4837], ["Si", 0.1667, 0.5, 0.446], ["Si", 0.3333, 0.8333, 0.446], ["Si", 0.1667, 1.0, 0.446], ["Si", 0.3333, 0.3333, 0.446], ["Si", 0.5, 0.6667, 0.446], ["Si", 0.5, 0.1667, 0.446], ["Si", 0.6667, 0.5, 0.446], ["Si", 0.8333, 0.8333, 0.446], ["Si", 0.6667, 1.0, 0.446], ["Si", 0.8333, 0.3333, 0.446], ["Si", 0.0, 0.6667, 0.446], ["Si", 0.0, 0.1667, 0.446], ["C", 0.1667, 0.6667, 0.4334], ["C", 0.3333, 0.0, 0.4334], ["C", 0.1667, 0.1667, 0.4334], ["C", 0.3333, 0.5, 0.4334], ["C", 0.5, 0.8333, 0.4334], ["C", 0.5, 0.3333, 0.4334], ["C", 0.6667, 0.6667, 0.4334], ["C", 0.8333, 0.0, 0.4334], ["C", 0.6667, 0.1667, 0.4334], ["C", 0.8333, 0.5, 0.4334], ["C", 0.0, 0.8333, 0.4334], ["C", 0.0, 0.3333, 0.4334], ["Si", 0.1667, 0.6667, 0.3958], ["Si", 0.3333, 0.0, 0.3958], ["Si", 0.1667, 0.1667, 0.3958], ["Si", 0.3333, 0.5, 0.3958], ["Si", 0.5, 0.8333, 0.3958], ["Si", 0.5, 0.3333, 0.3958], ["Si", 0.6667, 0.6667, 0.3958], ["Si", 0.8333, 0.0, 0.3958], ["Si", 0.6667, 0.1667, 0.3958], ["Si", 0.8333, 0.5, 0.3958], ["Si", 0.0, 0.8333, 0.3958], ["Si", 0.0, 0.3333, 0.3958], ["C", 1.0, 0.5, 0.3833], ["C", 0.1667, 0.8333, 0.3833], ["C", 0.0, 0.0, 0.3833], ["C", 0.1667, 0.3333, 0.3833], ["C", 0.3333, 0.6667, 0.3833], ["C", 0.3333, 0.1667, 0.3833], ["C", 0.5, 0.5, 0.3833], ["C", 0.6667, 0.8333, 0.3833], ["C", 0.5, 1.0, 0.3833], ["C", 0.6667, 0.3333, 0.3833], ["C", 0.8333, 0.6667, 0.3833], ["C", 0.8333, 0.1667, 0.3833], ["Si", 1.0, 0.5, 0.3456], ["Si", 0.1667, 0.8333, 0.3456], ["Si", 0.0, 0.0, 0.3456], ["Si", 0.1667, 0.3333, 0.3456], ["Si", 0.3333, 0.6667, 0.3456], ["Si", 0.3333, 0.1667, 0.3456], ["Si", 0.5, 0.5, 0.3456], ["Si", 0.6667, 0.8333, 0.3456], ["Si", 0.5, 1.0, 0.3456], ["Si", 0.6667, 0.3333, 0.3456], ["Si", 0.8333, 0.6667, 0.3456], ["Si", 0.8333, 0.1667, 0.3456], ["C", 0.1667, 0.6667, 0.333], ["C", 0.3333, 0.0, 0.333], ["C", 0.1667, 0.1667, 0.333], ["C", 0.3333, 0.5, 0.333], ["C", 0.5, 0.8333, 0.333], ["C", 0.5, 0.3333, 0.333], ["C", 0.6667, 0.6667, 0.333], ["C", 0.8333, 0.0, 0.333], ["C", 0.6667, 0.1667, 0.333], ["C", 0.8333, 0.5, 0.333], ["C", 0.0, 0.8333, 0.333], ["C", 0.0, 0.3333, 0.333], ["H", 0.1667, 0.6667, 0.3117], ["H", 0.3333, 0.0, 0.3117], ["H", 0.1667, 0.1667, 0.3117], ["H", 0.3333, 0.5, 0.3117], ["H", 0.5, 0.8333, 0.3117], ["H", 0.5, 0.3333, 0.3117], ["H", 0.6667, 0.6667, 0.3117], ["H", 0.8333, 0.0, 0.3117], ["H", 0.6667, 0.1667, 0.3117], ["H", 0.8333, 0.5, 0.3117], ["H", 0.0, 0.8333, 0.3117], ["H", 0.0, 0.3333, 0.3117], ["Si", 0.9987, 0.5028, 0.0002], ["Si", 0.1738, 0.8342, 0.9983], ["Si", 0.9942, 0.9986, 0.9991], ["Si", 0.1695, 0.3334, 0.0003], ["Si", 0.3372, 0.6657, 0.9983], ["Si", 0.3315, 0.1703, 0.0004], ["Si", 0.4956, 0.4948, 0.0001], ["Si", 0.6697, 0.8369, 0.0006], ["Si", 0.4965, 0.9989, 0.9995], ["Si", 0.6754, 0.3372, 0.0021], ["Si", 0.8331, 0.6592, 0.9982], ["Si", 0.831, 0.1592, 0.0006], ["C", 0.1693, 0.6667, 0.0116], ["C", 0.333, 0.0031, 0.0121], ["C", 0.1631, 0.1641, 0.0126], ["C", 0.3333, 0.4992, 0.0131], ["C", 0.501, 0.8348, 0.0121], ["C", 0.5029, 0.3328, 0.0128], ["C", 0.6661, 0.6646, 0.0106], ["C", 0.8334, 0.9983, 0.0145], ["C", 0.6656, 0.1638, 0.0121], ["C", 0.8365, 0.5023, 0.0147], ["C", 0.0016, 0.8319, 0.0096], ["C", 0.9998, 0.3327, 0.0109], ["Si", 0.1672, 0.6667, 0.0495], ["Si", 0.333, 0.0006, 0.0499], ["Si", 0.1655, 0.1657, 0.05], ["Si", 0.3333, 0.5002, 0.0501], ["Si", 0.5, 0.8337, 0.0498], ["Si", 0.5004, 0.3332, 0.0502], ["Si", 0.6664, 0.6659, 0.0494], ["Si", 0.8333, 0.9997, 0.0508], ["Si", 0.6659, 0.1652, 0.05], ["Si", 0.8342, 0.5011, 0.0509], ["Si", 0.0004, 0.8327, 0.0489], ["Si", 0.0002, 0.3333, 0.0496], ["C", 0.1667, 0.5, 0.0626], ["C", 0.3333, 0.8333, 0.0626], ["C", 0.1667, 1.0, 0.0626], ["C", 0.3333, 0.3333, 0.0626], ["C", 0.5, 0.6667, 0.0626], ["C", 0.5, 0.1667, 0.0626], ["C", 0.6667, 0.5, 0.0626], ["C", 0.8333, 0.8333, 0.0626], ["C", 0.6667, 1.0, 0.0626], ["C", 0.8333, 0.3333, 0.0626], ["C", 0.0, 0.6667, 0.0626], ["C", 0.0, 0.1667, 0.0626], ["Si", 0.1667, 0.5, 0.1004], ["Si", 0.3333, 0.8333, 0.1004], ["Si", 0.1667, 1.0, 0.1004], ["Si", 0.3333, 0.3333, 0.1004], ["Si", 0.5, 0.6667, 0.1004], ["Si", 0.5, 0.1667, 0.1004], ["Si", 0.6667, 0.5, 0.1004], ["Si", 0.8333, 0.8333, 0.1004], ["Si", 0.6667, 1.0, 0.1004], ["Si", 0.8333, 0.3333, 0.1004], ["Si", 0.0, 0.6667, 0.1004], ["Si", 0.0, 0.1667, 0.1004], ["C", 0.1667, 0.6667, 0.113], ["C", 0.3333, 0.0, 0.113], ["C", 0.1667, 0.1667, 0.113], ["C", 0.3333, 0.5, 0.113], ["C", 0.5, 0.8333, 0.113], ["C", 0.5, 0.3333, 0.113], ["C", 0.6667, 0.6667, 0.113], ["C", 0.8333, 0.0, 0.113], ["C", 0.6667, 0.1667, 0.113], ["C", 0.8333, 0.5, 0.113], ["C", 0.0, 0.8333, 0.113], ["C", 0.0, 0.3333, 0.113], ["Si", 0.1667, 0.6667, 0.1506], ["Si", 0.3333, 0.0, 0.1506], ["Si", 0.1667, 0.1667, 0.1506], ["Si", 0.3333, 0.5, 0.1506], ["Si", 0.5, 0.8333, 0.1506], ["Si", 0.5, 0.3333, 0.1506], ["Si", 0.6667, 0.6667, 0.1506], ["Si", 0.8333, 0.0, 0.1506], ["Si", 0.6667, 0.1667, 0.1506], ["Si", 0.8333, 0.5, 0.1506], ["Si", 0.0, 0.8333, 0.1506], ["Si", 0.0, 0.3333, 0.1506], ["C", 1.0, 0.5, 0.163], ["C", 0.1667, 0.8333, 0.163], ["C", 0.0, 0.0, 0.163], ["C", 0.1667, 0.3333, 0.163], ["C", 0.3333, 0.6667, 0.163], ["C", 0.3333, 0.1667, 0.163], ["C", 0.5, 0.5, 0.163], ["C", 0.6667, 0.8333, 0.163], ["C", 0.5, 1.0, 0.163], ["C", 0.6667, 0.3333, 0.163], ["C", 0.8333, 0.6667, 0.163], ["C", 0.8333, 0.1667, 0.163], ["Si", 1.0, 0.5, 0.2008], ["Si", 0.1667, 0.8333, 0.2008], ["Si", 0.0, 0.0, 0.2008], ["Si", 0.1667, 0.3333, 0.2008], ["Si", 0.3333, 0.6667, 0.2008], ["Si", 0.3333, 0.1667, 0.2008], ["Si", 0.5, 0.5, 0.2008], ["Si", 0.6667, 0.8333, 0.2008], ["Si", 0.5, 1.0, 0.2008], ["Si", 0.6667, 0.3333, 0.2008], ["Si", 0.8333, 0.6667, 0.2008], ["Si", 0.8333, 0.1667, 0.2008], ["C", 0.1667, 0.6667, 0.2134], ["C", 0.3333, 0.0, 0.2134], ["C", 0.1667, 0.1667, 0.2134], ["C", 0.3333, 0.5, 0.2134], ["C", 0.5, 0.8333, 0.2134], ["C", 0.5, 0.3333, 0.2134], ["C", 0.6667, 0.6667, 0.2134], ["C", 0.8333, 0.0, 0.2134], ["C", 0.6667, 0.1667, 0.2134], ["C", 0.8333, 0.5, 0.2134], ["C", 0.0, 0.8333, 0.2134], ["C", 0.0, 0.3333, 0.2134], ["H", 0.1667, 0.6667, 0.2347], ["H", 0.3333, 0.0, 0.2347], ["H", 0.1667, 0.1667, 0.2347], ["H", 0.3333, 0.5, 0.2347], ["H", 0.5, 0.8333, 0.2347], ["H", 0.5, 0.3333, 0.2347], ["H", 0.6667, 0.6667, 0.2347], ["H", 0.8333, 0.0, 0.2347], ["H", 0.6667, 0.1667, 0.2347], ["H", 0.8333, 0.5, 0.2347], ["H", 0.0, 0.8333, 0.2347], ["H", 0.0, 0.3333, 0.2347], ["O", 0.4886, 0.3338, 0.746], ["O", 0.133, 0.737, 0.6852], ["O", 0.8617, 0.0179, 0.7327], ["O", 0.4511, 0.7703, 0.6598], ["O", 0.5246, 0.7518, 0.7043], ["B", 0.6749, 0.5877, 0.5939], ["O", 0.0256, 0.8432, 0.7463], ["O", 0.8309, 0.9387, 0.6185], ["O", 0.4244, 0.7978, 0.7629], ["O", 0.3553, 0.3511, 0.8833], ["O", 0.2117, 0.8434, 0.966], ["B", 0.806, 0.0997, 0.678], ["O", 0.9906, 0.4582, 0.5789], ["O", 0.8547, 0.0006, 0.6838], ["B", 0.4277, 0.4109, 0.7388], ["O", 0.6509, 0.241, 0.7462], ["Sr", 0.8593, 0.7899, 0.6506], ["B", 0.9039, 0.9937, 0.7096], ["B", 0.4916, 0.1583, 0.8836], ["O", 0.5965, 0.5441, 0.8955], ["B", 0.5781, 0.1693, 0.5923], ["O", 0.9656, 0.3179, 0.6171], ["O", 0.8009, 0.3432, 0.8062], ["O", 0.0685, 0.3704, 0.728], ["O", 0.0049, 0.7647, 0.8634], ["O", 0.3295, 0.202, 0.9678], ["O", 0.5517, 0.3078, 0.8866], ["O", 0.169, 0.8148, 0.578], ["B", 0.5032, 0.4109, 0.8888], ["Sr", 0.8475, 0.3788, 0.7117], ["O", 0.5885, 0.3269, 0.7869], ["O", 0.1462, 0.3395, 0.9034], ["Sr", 0.3601, 0.2598, 0.8341], ["B", 0.7318, 0.0276, 0.9129], ["O", 0.5105, 0.555, 0.73], ["Sr", 0.8134, 0.5183, 0.8815], ["B", 0.4481, 0.6153, 0.715], ["O", 0.0837, 0.0285, 0.8555], ["O", 0.4664, 0.449, 0.6701], ["B", 0.0896, 0.9145, 0.7217], ["O", 0.0322, 0.4873, 0.6726], ["O", 0.5417, 0.5263, 0.5804], ["O", 0.3917, 0.866, 0.8795], ["B", 0.8396, 0.4976, 0.9563], ["Sr", 0.2656, 0.4911, 0.6571], ["O", 0.8256, 0.6206, 0.9662], ["O", 0.2336, 0.765, 0.6192], ["O", 0.2199, 0.9273, 0.7156], ["O", 0.0169, 0.6574, 0.644], ["Sr", 0.2125, 0.6284, 0.8461], ["B", 0.1258, 0.7871, 0.631], ["B", 0.9569, 0.703, 0.7474], ["B", 0.1348, 0.3198, 0.8173], ["B", 0.9696, 0.2365, 0.6387], ["O", 0.8256, 0.129, 0.9681], ["B", 0.4515, 0.7941, 0.6855], ["O", 0.9746, 0.5038, 0.9678], ["O", 0.7119, 0.3563, 0.9703], ["O", 0.6498, 0.3028, 0.5787], ["B", 0.2708, 0.3413, 0.9062], ["O", 0.8371, 0.1614, 0.6524], ["O", 0.3213, 0.7041, 0.5806], ["B", 0.9108, 0.3599, 0.823], ["O", 0.3548, 0.6724, 0.9667], ["O", 0.8214, 0.998, 0.929], ["O", 0.6353, 0.3906, 0.8323], ["B", 0.0468, 0.8968, 0.8595], ["O", 0.9905, 0.2968, 0.8112], ["O", 0.5188, 0.0339, 0.5788], ["O", 0.2026, 0.3865, 0.8399], ["O", 0.9627, 0.9793, 0.5783], ["B", 0.4547, 0.9311, 0.9061], ["B", 0.6777, 0.3574, 0.8101], ["B", 0.9856, 0.321, 0.5884], ["O", 0.6966, 0.8618, 0.9681], ["O", 0.112, 0.9019, 0.6322], ["B", 0.5852, 0.3003, 0.7601], ["O", 0.4985, 0.0875, 0.905], ["Sr", 0.1621, 0.1259, 0.6113], ["O", 0.892, 0.5707, 0.7456], ["O", 0.7297, 0.1294, 0.695], ["O", 0.3007, 0.5384, 0.7089], ["B", 0.2077, 0.4179, 0.7252], ["O", 0.4645, 0.4646, 0.9674], ["O", 0.5852, 0.9203, 0.9117], ["O", 0.9609, 0.0002, 0.9672], ["O", 0.1821, 0.2531, 0.8004], ["O", 0.4735, 0.9937, 0.9662], ["O", 0.2767, 0.3512, 0.7382], ["Sr", 0.9876, 0.2023, 0.8685], ["Sr", 0.7968, 0.4175, 0.6235], ["Sr", 0.5992, 0.9958, 0.7357], ["O", 0.3467, 0.8624, 0.9267], ["B", 0.2408, 0.7598, 0.5919], ["O", 0.428, 0.0917, 0.8603], ["B", 0.3225, 0.3332, 0.9585], ["O", 0.7953, 0.1518, 0.8986], ["O", 0.3339, 0.1681, 0.5795], ["B", 0.3393, 0.7116, 0.7804], ["Sr", 0.9728, 0.324, 0.9372], ["O", 0.9454, 0.4199, 0.8473], ["O", 0.3225, 0.8759, 0.8346], ["Sr", 0.541, 0.2688, 0.9382], ["O", 0.3861, 0.8657, 0.6982], ["B", 0.8312, 0.9264, 0.592], ["B", 0.2474, 0.8412, 0.6989], ["Sr", 0.5895, 0.9406, 0.6212], ["B", 0.3789, 0.9383, 0.8575], ["O", 0.6967, 0.8595, 0.5787], ["B", 0.0619, 0.62, 0.6677], ["O", 0.0177, 0.9588, 0.7061], ["O", 0.1207, 0.3195, 0.5802], ["Sr", 0.0192, 0.209, 0.7661], ["O", 0.6906, 0.5878, 0.6203], ["O", 0.3386, 0.3376, 0.9293], ["O", 0.2529, 0.6198, 0.7967], ["O", 0.1932, 0.3343, 0.9673], ["O", 0.0936, 0.2443, 0.6461], ["O", 0.5905, 0.1684, 0.6187], ["B", 0.8287, 0.9945, 0.9578], ["O", 0.8049, 0.6473, 0.5788], ["B", 0.5916, 0.4665, 0.6716], ["B", 0.3432, 0.8903, 0.9532], ["Sr", 0.5312, 0.6855, 0.936], ["O", 0.8251, 0.4652, 0.9288], ["O", 0.8565, 0.1902, 0.5774], ["O", 0.7206, 0.4894, 0.6737]]}, "definitions": "The barrier for holes is the channel's valence edge less the insulator's, and that for electrons is the insulator's conduction edge less the channel's. By our own rule, the glass's valence edge passes over one filled level for every 20 anions, which in oxides usually puts it 0.2 to 0.7 eV under the highest, and with nitrogen can put it further. Its conduction edge passes over up to as many empty levels that are spread over fewer than ten atoms.", "run_times": ["r²SCAN and HSE06 on the channel's crystal (8 atoms): 8 s on 16 vCPUs (Intel Xeon).", "melt, quench and vibrations of the glass with PET-MAD, 6 runs (122 atoms): 3,415 to 3,608 s each on 4 vCPUs (AMD EPYC).", "r²SCAN relaxation of the glass in the DFT code, 6 runs (122 atoms): 306 to 1,105 s each on 16 vCPUs (AMD EPYC, Intel Xeon).", "levels of the glass in the DFT code, once with HSE06 and twice with dielectric-dependent PBE0, 6 runs (122 atoms): 267 to 363 s each on 16 vCPUs (AMD EPYC).", "melt and quench of the insulator on the channel with PET-MAD, 10 runs (295 atoms): 872 to 2,196 s each on 16 vCPUs (AMD EPYC, Intel Xeon).", "r²SCAN relaxation of the stack in the DFT code, 10 runs (391 atoms): 268 to 475 s each on 16 vCPUs (AMD EPYC, Intel Xeon)."]}